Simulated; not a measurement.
{"material": "amorphous Zn₇₉Sn₂₁ oxide", "nominal_atomic_percent": {"O": 54.75, "Sn": 9.5, "Zn": 35.75}, "how_its_cells_were_made": "The learned potential PET-MAD-S 1.6 cooled 6 melts of about 100 atoms (starting temperature 2900 to 3400 K) at 63 to 220 K/ps, with its pressure corrected to DFT's, to 45% of their starting temperature, and then to 300 K in a few ps. VASP, in r²SCAN+rVV10 without spin, then relaxed each glass's atoms and volume at 0 K. Springs kept the hot anions from pairing. So fast a quench leaves more disorder than a real glass has, and the composition may really crystallise or unmix.", "cell": "Number 3 of 6. One cell's values scatter about the glass's.", "atoms_in_the_cell": {"O": 53, "Sn": 9, "Zn": 35}, "structure": {"method": "A learned potential's quench, last relaxed in r²SCAN+rVV10 by our DFT code.", "cubic_cell_side_angstrom": 10.625, "positions_angstrom": {"O": [[1.92, 9.87, 4.37], [5.41, 7.19, 0.68], [8.05, 8.18, 6.63], [5.1, 1.91, 5.36], [6.09, 0.62, 10.58], [10.23, 10.42, 6.63], [10.45, 1.82, 9.31], [0.72, 0.07, 1.18], [4.07, 4.63, 6.58], [4.46, 2.36, 8.84], [7.53, 7.45, 3.49], [9.7, 7.52, 1.3], [3.28, 5.46, 1.02], [8.59, 5.38, 5.6], [10.52, 7.64, 4.65], [1.42, 7.51, 10.32], [8.17, 6.4, 9.6], [10.34, 6.95, 7.45], [0.7, 4.23, 5.84], [1.92, 8.81, 7.03], [5.34, 9.34, 3.45], [4.54, 3.15, 1.16], [3.12, 6.71, 4.87], [10.28, 4.11, 0.29], [5.06, 4.88, 9.67], [8.81, 2.27, 5.16], [2.06, 4.31, 8.86], [3.52, 9.52, 0.04], [3.91, 7.42, 8.9], [9.25, 4.41, 8.11], [6.98, 4.81, 1.97], [0.9, 2.13, 3.25], [5.3, 8.3, 6.3], [3.61, 0.74, 2.44], [7.72, 0.46, 8.19], [6.83, 2.95, 7.47], [9.12, 1.92, 1.8], [3.01, 7.82, 2.25], [5.69, 5.33, 4.46], [2.11, 2.34, 0.49], [0.98, 5.69, 2.95], [2.3, 1.73, 6.36], [7.06, 10.48, 5.49], [9.82, 9.23, 9.55], [7.41, 3.06, 10.36], [6.68, 8.61, 9.18], [4.92, 10.44, 7.86], [7.57, 9.29, 1.26], [3.12, 3.95, 3.75], [6.69, 1.46, 2.76], [6.45, 6.0, 7.47], [9.44, 10.15, 3.48], [9.31, 4.71, 3.19]], "Sn": [[8.44, 6.26, 7.46], [3.49, 3.68, 10.12], [3.35, 7.47, 0.24], [6.51, 1.85, 9.1], [7.54, 5.46, 3.8], [6.71, 9.54, 7.32], [2.89, 5.91, 3.04], [8.34, 8.22, 10.42], [0.08, 2.07, 0.63]], "Zn": [[5.74, 6.75, 9.16], [10.35, 5.62, 1.53], [1.78, 8.04, 5.11], [5.41, 5.14, 1.01], [2.91, 2.61, 2.38], [5.53, 0.54, 4.07], [9.67, 0.27, 8.48], [0.67, 0.15, 3.21], [10.58, 5.66, 4.64], [2.25, 4.53, 6.95], [9.97, 8.51, 6.31], [5.21, 1.33, 1.45], [7.0, 1.95, 5.87], [5.19, 9.75, 9.85], [8.11, 0.24, 2.18], [9.7, 2.84, 3.49], [4.85, 6.39, 5.96], [3.78, 8.77, 7.51], [4.68, 3.73, 4.9], [5.52, 4.31, 7.83], [4.05, 1.51, 7.08], [1.03, 7.79, 8.5], [8.5, 4.52, 10.0], [1.53, 0.01, 6.24], [0.42, 8.9, 0.52], [6.13, 8.26, 2.06], [1.74, 2.84, 4.87], [6.54, 8.49, 4.79], [7.37, 2.96, 1.67], [3.42, 9.49, 3.18], [9.42, 3.64, 6.36], [9.4, 8.19, 3.15], [0.26, 3.78, 8.94], [9.01, 0.27, 5.21], [2.63, 0.37, 0.72]]}}, "density": {"method": "The volume that VASP's r²SCAN+rVV10 gave after the learned potential's quench.", "known_error": "It was 4% from the measured density (root mean square) in 45 oxide glasses and dense films.", "g_per_cm3": 5.82}, "thermal_conductivity": {"method": "Calculated by the harmonic theory of Allen and Feldman, in r²SCAN+rVV10 without spin, by our plane-wave PAW DFT code. That relaxed the cell's atoms again at its volume, to 0.003 eV/Å, and found its force constants by perturbation theory, at 500 eV and Γ. They were interpolated to 4×4×4 wavevectors, with the long-ranged forces of the Born charges. A mode's diffusivity sums its couplings to the others by the heat flux, and we gave that sum's delta function a Gaussian's standard deviation of 0.99 meV, which is four spacings of the lower half of the modes. The modes have Bose–Einstein statistics, and the structure is frozen at every temperature. Anharmonicity, the long free paths of sound waves, any electrons' heat and a film's interfaces are left out.", "known_error": "It usually reads low, and it failed its check on films. For about 55 bulk oxide glasses at room temperature, it gave a median 0.8 of the measured value, and 0.65 to 1.1 for eight in ten. About a quarter of those were measured as diffusivities, which we multiplied by our own heat capacities. For 19 oxide and nitride films the median was 0.8 too, but that range was 0.5 to 1.6, and it predicted the changes between one laboratory's films no better than assuming none. In–Zn and In–Ga–Zn oxides read 0.45 to 0.75, and no oxide of Hf or Zr could be checked. Other temperatures are nearly unchecked, and the cold values can be much lower still, as Si₃N₄'s was at 100 K.", "at_300_k_w_per_m_k": 0.771, "along_x_y_and_z_at_300_k_w_per_m_k": [0.744, 0.823, 0.747], "by_temperature_w_per_m_k": {"100 K": 0.456, "150 K": 0.586, "200 K": 0.672, "250 K": 0.731, "300 K": 0.771, "400 K": 0.82, "500 K": 0.846, "600 K": 0.861}}, "dielectric_response": {"method": "Perturbation theory in r²SCAN+rVV10 by our DFT code, on a shifted 2×2×2 mesh, with the ions' part from the harmonic modes at Γ. One soft mode can dominate that part in a cell.", "known_error": "These weren't themselves checked against measurements. In 356 oxide cells both constants were a median 2% above those of a method in VASP, whose static constant erred by about 25% against measured oxides. That one was 1.6 to 1.8 times too high for five of nine films with much La or Zr, and only 0.4 to 0.6 of the four highest measured constants, those of Nb₂O₅, SrTa₂O₆, LaLuO₃ and a bismuth borate.", "electronic_dielectric_constant": 4.27, "static_dielectric_constant": 13.5, "mean_born_charges_e": {"O": -2.06, "Sn": 3.87, "Zn": 2.12}}, "notes_on_the_results": {"remarks": ["2 of the 6 melts showed Bragg peaks at first, and ended amorphous only when cooled again, faster."]}, "run_times": ["r²SCAN+rVV10 relaxation, perturbation theory with a field and Allen–Feldman sums in our DFT code (97 atoms): 570 s on 16 vCPUs (AMD EPYC)."]}